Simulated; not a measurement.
{"formula": "WFe2Ir", "space_group": "I-4m2", "property": "optical response and colour of a metal", "method": {"name": "r²SCAN", "program": "dft", "known_error": "In our tests on 21 metals, its reflectance near 633 nm missed the measured one by 4 percentage points in the median, but by 19 to 28 in copper, TiN and AuAl₂, and in an earlier test by 38 in VN."}, "notes": ["The spectrum is that of independent particles, without local fields or spin–orbit coupling. The free electrons' damping isn't calculated, but taken as 0.1 eV. The transitions between bands are smeared by 0.1 eV, and their lifetimes, which would smooth peaks and dips, are left out.", "A reflectance is a flat surface's at normal incidence, and the colour is that of its mirror reflection in daylight. They and ε are means over polarisations. The film is free-standing and has that mean ε, and the sunlight is AM1.5G. The sphere is far smaller than the wavelength, and a value for a range is a mean over photon energy. The dip is the lowest clear local minimum from 390 to 750 nm, and its place is only rough.", "These are the figures of the magnetic order that is given, and can change much with that order. The plasma energy and colour can be far off if the moments are false.", "The lowest plasmon is taken as the first energy at which ε₁ rises through zero with an ε₂ under 2, or under 5 if that zero is sharp.", "The remaining notes are on the crystal's structure and ground state.", "r²SCAN puts the magnetic metals Cr, Fe and Co too low in energy beside many of their compounds, so one that has been made can seem unstable, most of all where that element is among its competing phases.", "r²SCAN can give a metal moments that are too large, or that the real one lacks, and can choose the wrong order."], "values": {"unscreened_plasma_energy_of_free_electrons_eV": 4.45, "polarisation_of_plasmon_and_onset": "none, as they are those of the mean ε", "lowest_plasmon_eV": null, "interband_onset_eV": null, "reflectance_percent": {"450 nm": 57, "550 nm": 57, "633 nm": 57, "650 nm": 57}, "permittivity_at_633_nm": {"ε1": 8.1, "ε2": 30}, "dip_in_reflectance": {"wavelength_nm": 610, "reflectance_percent": 57}, "interband_ε2": {"0.5 eV": 52, "0.75 eV": 46, "1 eV": 42, "1.25 eV": 36, "1.5 eV": 30, "2 eV": 30, "3 eV": 28, "5 eV": 11}, "colour_CIELAB": {"L*": 80, "a*": 0, "b*": 0, "C*": 1}, "sunlight_absorbed_by_an_opaque_piece_percent": 40, "daylight_through_a_10_nm_film_percent": 14, "width_of_hyperbolic_range_eV": 0.0, "absorption_of_a_small_sphere_in_water_um2_per_um3": {"400 to 700 nm": 8.3, "700 to 1350 nm": 3.8}, "mean_interband_ε2_from_800_to_2500_nm": 40}, "structure": {"cell": {"a": 3.724, "c": 7.701}, "sites": [["W", "2a", 0, 0, 0], ["Fe", "2b", 0, 0, 0.5], ["Fe", "2c", 0, 0.5, 0.25], ["Ir", "2d", 0, 0.5, 0.75]], "relaxed_in": "r²SCAN", "starting_structure": "a calculated one from the Alexandria database"}, "ground_state": {"method": "r²SCAN", "program": "dft", "energy_above_hull_meV_per_atom": 152, "magnetic_order": "ferromagnetic"}, "notes_on_the_results": {"notes": ["The free electrons' plasma energy is 4.45 eV (4.4 across c and 4.5 along c). The mean ε₁ first rises through zero at 0.74 eV, but with an ε₂ of 51 that is too damped to count as a plasmon. The mean ε has no plasmon up to 24 eV.", "The mean ε₂ of the transitions between bands is already over 1 at 0.3 eV, the lowest energy that is looked at, so no onset is given.", "The absorption of a small sphere of it in water has no strong, clear peak between 0.5 and 5 eV, but rises to 43 μm² per μm³ by 5 eV. The sphere's plasmon needs ε₁ near −3.5 and a small ε₂.", "From 2.97 eV to 3.72 eV, ε₁ is negative for one polarisation and positive for another, and that is the widest of several such stretches. But to count as hyperbolic it has to be larger in size than ε₂ in both, and no such range is 0.05 eV wide. Within that stretch it comes nearest at 3.18 eV, where ε is −4.5 + 27i across c and 4.2 + 26i along c."]}, "run_times": {"this_property": ["r²SCAN single point with independent-particle optics (4 atoms, 3,888 k-points, 972-point k-mesh for the optics, 72 bands, k·p interpolation between the k-points, spin-polarised): 2.9 min on 4 vCPUs (Intel Xeon)."]}}